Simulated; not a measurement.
{"formula": "Mn3Fe", "space_group": "Immm", "property": "magnetocrystalline anisotropy and orbital moments", "method": {"name": "r²SCAN with spin–orbit coupling, in the projected form, by second variation, summed by tetrahedra", "program": "dft", "known_error": "On 20 ferromagnetic metals in our tests, given their measured structures and orders, it had the measured easy direction for 16 and the anisotropy constant within a factor of two for 10, but another order can reverse its sign. r²SCAN has no unique form for spins that can tilt. On 60 random magnets with small cells, in the DFT code but with smearing, older PAW data and coarser k-meshes, the spin–orbit part in its multicollinear form, which we trust less, differed from the projected form's by a median of 21%, and had the other sign for 6. In the projected form, second variation came within 10% of self-consistent runs for 56 of the 58 of those that had both."}, "notes": ["The remaining notes are on the crystal's structure and ground state.", "r²SCAN puts the magnetic metals Cr, Fe and Co too low in energy beside many of their compounds, so one that has been made can seem unstable, most of all where that element is among its competing phases.", "A non-collinear magnetic order, of which none was calculated, may be lower.", "r²SCAN can give a metal moments that are too large, or that the real one lacks, and can choose the wrong order.", "r²SCAN's large moments on Mn made several metals' volumes over 5% too large in our tests."], "caution": "Some of these results are doubtful; see the notes after them.", "structure": {"cell": {"a": 3.236, "b": 3.94, "c": 7.896}, "sites": [["Mn", "2a", 0, 0, 0], ["Mn", "4j", 0.5, 0, 0.2517], ["Fe", "2c", 0.5, 0.5, 0]], "relaxed_in": "r²SCAN", "starting_structure": "a calculated one from the Alexandria database"}, "values": {"anisotropy_constant_MJ_per_m3": 0.19, "anisotropy_energy_meV_per_magnetic_atom": 0.015, "easy_axis": "a", "hard_axis": "c", "direction_is_clear_of_the_k_point_error": true, "orbital_moments_μB": {"spins along a": {"Mn1": 0.011, "Mn2": 0.01, "Fe": 0.029}, "spins along b": {"Mn1": 0.009, "Mn2": 0.012, "Fe": 0.03}}}, "ground_state": {"method": "r²SCAN", "program": "dft", "energy_above_hull_meV_per_atom": 47, "magnetic_order": "antiferromagnetic"}, "notes_on_the_results": {"notes": ["In the calculated order, spins are opposed in all of the Mn2–Mn2 pairs at 2.55 Å and in all of the Mn1–Mn2 pairs at 2.56 Å. An element's sites are numbered as they come in the structure. The real crystal's pattern can be another.", "Spin–orbit coupling is added to the collinear state by second variation. In r²SCAN the spin moments within atomic spheres are Mn1 ±3.16, Mn2 ±3.31, Fe ±1.75 μB. The magnetic atoms are taken to be those of Mn1, Mn2 and Fe.", "The easiest direction is a. Spins along b cost 0.0147 meV per magnetic atom more, and along c, the hardest, 0.0595. The barrier between the first two is K = 0.187 MJ/m³, to within about 0.029 from the k-points and how they are summed.", "In meV per magnetic atom, the energy along b less that along a is made of +0.0107 from spin–orbit coupling in second variation with smearing, +0.0046 from removing the smearing and −0.0005 from the dipolar fields between the atoms (without a sample's shape). Half the change in each element's spin–orbit energy is Mn +0.0023, Fe +0.0089. That splits what two elements cause together equally between them, and would add up to the first part if second order were exact.", "Orbital moments are means over a site's atoms, projected on orthogonalised (Löwdin) atomic orbitals, in second variation, and positive where parallel to the atom's spin.", "The dipolar part is summed over the spin density of the run without spin–orbit coupling. It leaves out each atom's field on itself, taking an atom to be all the points that lie nearest to it. With touching spheres as the atoms, it would be −0.0018 meV per magnetic atom, in place of −0.0005.", "In its projected form, r²SCAN sees the spin density only along the direction that is being tested, so a tilt of the spins away from that direction has no exchange field.", "The moments in this calculation differ from the ground state's by up to 0.15 μB, so it may be in another electronic state, with another anisotropy.", "The finest k-mesh has 3,456 points. The directions' energies are summed on it by tetrahedra, which have no smearing but converge more slowly with the k-mesh. The density, the spin and orbital moments and the elements' shares have a Gaussian smearing of 0.1 eV. The PAW data and the cutoff, of 561 eV, are the defaults of the DFT code.", "The anisotropy is for 0 K, and includes the dipolar energy. We haven't tested the orbital moments against measurements. The anisotropy belongs to the distorted crystal, and can be quite different in space group I4/mmm, with which the relaxation began.", "The remaining notes are on the crystal's structure and ground state.", "The crystal's relaxation began in space group I4/mmm with 4 atoms in the primitive cell, and didn't keep that symmetry."]}, "run_times": {"this_property": ["r²SCAN single point (8 atoms, 432 k-points, spin-polarised): 24 s on 4 vCPUs (Intel Xeon).", "NumPy and SciPy, dipolar sum over the spin density: 3 s on 4 vCPUs (Intel Xeon).", "r²SCAN single point with force-theorem magnetic anisotropy, continued from the converged state (8 atoms, 432 k-points, 3,456-point k-mesh for the non-self-consistent bands, spin-polarised): 3.5 min on 4 vCPUs (Intel Xeon).", "Together these used 16 vCPU-minutes."]}}